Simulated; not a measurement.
{"formula": "Fe3Pt", "space_group": "Cmcm", "property": "orbital make-up of the electronic states", "method": {"name": "r²SCAN, with Löwdin's projections of the states", "program": "our DFT code", "known_error": "In our tests on 61 crystals, our DFT code and VASP agreed within 0.05 eV on a centre and 1 point on a share nine times in ten, but another choice of orbitals often changes a share by 10 to 60% of itself, and typically moves a centre by 0.1 eV, or by 0.3 for an early metal's d and 0.7 for a metal's p."}, "notes": ["Our DFT code projects the states on free atoms' orbitals, made orthogonal by Löwdin's method, and our own script averages over energy, so counts and shares are approximate.", "A shell's centre is the mean energy of the middle 80% of its filled states, over all its element's atoms, and its marks are the means around their 10% and 90% points. Its count includes its share of the bonds, so a formally empty shell has one too.", "Energies are from the Fermi level, and states are counted down to −12 eV. A shell may have gaps between its marks, so its centre is a mean and needn't be a level. Weight in a distant band can pull a mark far out, and the centre too.", "Densities of states are of both spins, and are converged to about 5%, except beside narrow peaks and in dips. Those at the Fermi level are averaged over about 0.1 eV, so beside a steep edge they take in its tail.", "The rest of the states lies in shells that aren't named, such as most elements' outer s, or in no orbital, as between the atoms. Most metals' empty p shells aren't projected on, so their neighbours' counts and shares take in part of that weight.", "These states are calculated without spin–orbit coupling, which would split Pt 5d.", "The remaining notes are on the crystal's structure and ground state.", "r²SCAN puts the magnetic metals Cr, Fe and Co too low in energy beside many of their compounds, so one that has been made can seem unstable, most of all where that element is among its competing phases.", "r²SCAN can give a metal moments that are too large, or that the real one lacks, and can choose the wrong order."], "caution": "The crystal's structure or ground state is in some doubt; see the notes after the results.", "structure": {"cell": {"a": 8.234, "b": 6.097, "c": 4.149}, "sites": [["Fe", "4c", 0, 0.1158, 0.25], ["Fe", "8g", 0.2436, 0.3813, 0.25], ["Pt", "4c", 0, 0.651, 0.25]], "relaxed_in": "r²SCAN", "starting_structure": "a calculated one from the Alexandria database"}, "values": {"filled_shells": {"Fe 3d": {"electrons_per_atom": 6.7, "centre_eV": -2.92, "lower_mark_eV": -5.2, "upper_mark_eV": -1.0}, "Pt 5d": {"electrons_per_atom": 9.0, "centre_eV": -4.23, "lower_mark_eV": -6.1, "upper_mark_eV": -1.7}}, "states_at_the_fermi_level_per_eV_per_atom": 0.61, "mean_states_per_eV_per_atom_in_ranges_from_the_fermi_level": {"−1.5 to 0 eV": 0.91, "−0.3 to 0 eV": 0.48, "0 to 0.3 eV": 0.72, "0 to 1.5 eV": 0.68}, "shares_at_the_fermi_level_percent": {"Fe 3d": 70, "Pt 5d": 13, "the rest": 17}, "states_at_the_fermi_level_per_eV_per_atom_of_its_element": {"Fe 3d": 0.57, "Pt 5d": 0.33}}, "ground_state": {"method": "r²SCAN", "program": "our DFT code", "energy_above_hull_meV_per_atom": 41, "magnetic_order": "ferromagnetic"}, "notes_on_the_results": {"notes": ["Within 1.5 eV of the Fermi level the density of states, per eV and atom and averaged over about 0.1 eV, is highest (1.45) at −1.10 eV. Within 1.5 eV of the Fermi level it is lowest (0.44) at −0.25 eV.", "The remaining notes are on the crystal's structure and ground state.", "The crystal lies 41 meV per atom above another structure of this formula, one from Alexandria in space group Pm-3n."]}, "run_times": {"this_property": ["Our DFT code, r²SCAN single point with density of states (8 atoms, 441 k-points, 3,136-point k-mesh for the density of states, spin-polarised): 47 s on 16 vCPUs (AMD EPYC)."]}}